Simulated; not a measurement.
{"formula": "BaTeO3", "space_group": "P2_1/c", "property": "dielectric response", "method": {"name": "r²SCAN perturbation theory, at 0 K", "program": "dft", "known_error": "In our tests against measurements, in r²SCAN, electronic permittivities of main-group and closed-shell compounds were typically 4% too high (65 crystals), and static ones under 20 were 4% off (85, mostly measured at room temperature)."}, "notes": ["The indices and the reflectance, at normal incidence, hold well below the gap and above the vibrations, and the polarisability is by Clausius and Mossotti's relation. A single permittivity is a mean over directions, and the single index and the reflectance follow from the mean electronic permittivity. The principal indices are listed lowest first, and the birefringence is their spread.", "Tensors have x along a and y in the plane of a and b, and a Born tensor is that of the atom at its site's listed position, with a row for each direction of the field. An element's sites are numbered in the structure's order.", "The listed frequencies are harmonic, at Γ and transverse, with each degenerate set given once. Stability away from Γ wasn't calculated.", "The values leave out spin–orbit coupling.", "The remaining notes are on the crystal's structure and ground state.", "The gap in r²SCAN is typically 20 to 30% too narrow, by our tests."], "values": {"static_permittivity": 9.43, "electronic_permittivity": 3.38, "ionic_permittivity": 6.05, "refractive_index": 1.84, "principal_refractive_indices": [1.78, 1.853, 1.885], "birefringence": 0.105, "reflectance_below_the_gap": 0.087, "electronic_polarisability_Å3_per_formula_unit": 10.4, "static_permittivity_tensor": [[9.51, 0, -0.63], [0, 9.63, 0], [-0.63, 0, 9.14]], "electronic_permittivity_tensor": [[3.19, 0, -0.09], [0, 3.43, 0], [-0.09, 0, 3.53]], "born_charges_e": [{"site": "Ba", "mean": 2.78, "tensor": [[2.61, -0.23, 0.09], [-0.17, 2.98, 0.08], [0.08, 0.28, 2.75]]}, {"site": "Te", "mean": 2.72, "tensor": [[2.13, -0.29, -0.41], [-0.34, 2.76, -0.17], [-0.39, -0.22, 3.26]]}, {"site": "O1", "mean": -1.85, "tensor": [[-1.88, -0.32, -0.15], [-0.74, -2.03, -0.56], [-0.3, -0.35, -1.64]]}, {"site": "O2", "mean": -1.8, "tensor": [[-1.18, -0.36, 0.09], [0.08, -2.32, 0.67], [-0.29, 0.69, -1.9]]}, {"site": "O3", "mean": -1.85, "tensor": [[-1.68, -0.29, 0.38], [-0.34, -1.39, 0.22], [0.89, 0.55, -2.47]]}], "infrared_active_frequencies_cm-1": [64, 67, 77, 77, 87, 116, 117, 123, 138, 150, 157, 164, 170, 176, 207, 282, 301, 332, 337, 352, 365, 665, 668, 690, 712, 761, 765], "permittivity_that_each_adds": [0.04, 0.01, 0.49, 0.25, 1.02, 0.64, 0.0, 0.44, 0.8, 0.04, 0.05, 0.15, 0.04, 0.55, 0.22, 0.15, 0.14, 0.26, 0.0, 0.1, 0.04, 0.19, 0.11, 0.24, 0.0, 0.02, 0.04], "other_optical_frequencies_cm-1": [46, 49, 63, 66, 73, 77, 94, 98, 111, 122, 126, 142, 147, 149, 164, 169, 192, 197, 286, 294, 319, 344, 365, 369, 678, 697, 702, 722, 753, 762], "highest_polar_longitudinal_frequency_cm-1": 789}, "measured": ["Measured: highest zone-centre phonon 728 cm⁻¹ (powder, ATR infrared).", "Measured on BaTeO3 (phase not stated): static permittivity 10 (ceramic, microwave frequency)."], "structure": {"cell": {"a": 7.158, "b": 7.575, "c": 9.009, "beta": 126.49}, "sites": [["Ba", "4e", 0.1416, 0.1344, 0.3697], ["Te", "4e", 0.367, 0.6689, 0.6061], ["O", "4e", 0.1021, 0.6863, 0.9868], ["O", "4e", 0.228, 0.0228, 0.9471], ["O", "4e", 0.3859, 0.5958, 0.8125]], "relaxed_in": "r²SCAN", "starting_structure": "a calculated one from the Alexandria database"}, "ground_state": {"method": "r²SCAN", "program": "dft", "energy_above_hull_meV_per_atom": 7, "magnetic_order": "none"}, "notes_on_the_results": {"notes": ["Of the 6.05 that the ions add to the mean permittivity, 1.02 comes from the vibration at 87 cm⁻¹ (kinetic energy 50% O and 45% Ba), 0.80 from that at 138 cm⁻¹ (57% Ba, 28% Te and 15% O) and 0.64 from that at 116 cm⁻¹ (46% Ba, 35% Te and 19% O). The lowest vibration that adds 0.1 or more is at 77 cm⁻¹ (47% Te and 44% O), and adds 0.49. The polar vibrations' mean frequency, weighted by what each adds and taken over inverse squares, is 119 cm⁻¹.", "The lowest optical vibration's kinetic energy is 46% Ba, 39% Te and 14% O, and the highest one's 93% O.", "The structure's symmetry forbids piezoelectricity.", "The remaining notes are on the crystal's structure and ground state.", "The crystal lies 7 meV per atom above another structure of this formula, a measured one (COD 1524714) in space group P2_1/m."]}, "run_times": {"this_property": ["r²SCAN DFPT Γ-point phonons, permittivity and Born charges with their ground state (20 atoms, 24 k-points, further k-points of its own for the field's response): 52 s on 16 vCPUs (Intel Xeon)."]}}